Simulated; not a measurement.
{"formula": "Gd2MgCoO6", "space_group": "R-3", "property": "altermagnetism and spin splitting", "method": {"name": "r²SCAN+U (U = 2.3 eV on Co)", "program": "dft", "known_error": "Its classing of a given order agreed with a second analysis for all 137 antiferromagnets in our tests, so it is as sure as the calculated order and structure."}, "notes": ["These values belong to the calculated collinear order, which may well not be the real one, and another order would have others.", "The remaining notes are on the crystal's structure and ground state.", "In our tests on oxides, the gap in r²SCAN with a U missed measured ones by 0.5 eV on average, and was about as often too wide as too narrow.", "r²SCAN+U can choose the wrong magnetic order, or give one to a crystal that really has none."], "structure": {"cell": {"a": 5.427, "c": 12.736}, "sites": [["Gd", "6c", 0, 0, 0.2543], ["Mg", "3a", 0, 0, 0], ["Co", "3b", 0, 0, 0.5], ["O", "18f", 0.0183, 0.4289, 0.2492]], "relaxed_in": "r²SCAN+U (U = 2.3 eV on Co)", "starting_structure": "a calculated one from the Alexandria database"}, "values": {"is_altermagnet": false, "largest_spin_moment_within_a_sphere_μB": 6.86}, "ground_state": {"method": "r²SCAN+U", "program": "dft", "energy_above_hull_meV_per_atom": 29, "magnetic_order": "antiferromagnetic"}, "notes_on_the_results": {"notes": ["In the calculated order, Co spins are opposed in all of the Co–Co pairs at 5.28 Å and in none at 5.43 Å. In the calculated order, Gd spins are opposed in all of the Gd–Gd pairs at 3.72 Å and in none at 3.85 Å. The real crystal's pattern can be another.", "It isn't an altermagnet, since a translation takes one spin's atoms to the other's, which makes the two spins' bands the same at every k-point. None of the orders that were searched is one."]}}